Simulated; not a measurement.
{"conductor": "CuAl2 (θ phase)", "space_group": "I4/mcm (140)", "shape": "a free-standing wire along [110]", "atoms_in_the_bare_cut's_repeat": "Al12Cu6", "nominal_diameter_nm_at_r²SCAN's_lattice": 0.62, "series": ["The wires of CuAl2 (θ phase) along [110]"], "about": "The ballistic conductance counts the channels that are open along the current, with the atoms at rest. It's the most that this perfect periodic structure could pass, with ideal contacts, and isn't a resistivity: a real line conducts far less once it's longer than a mean free path, and roughness can scatter its surface's states most.", "method": "Plane-wave PAW DFT in VASP, in r²SCAN, PBEsol and RPBE, at 450 eV, with the datasets Al and Cu, about 11 Å of vacuum and no dipole correction. The structure is r²SCAN's, and in PBEsol and RPBE it's scaled evenly to that method's own bulk volume, without being relaxed again. The self-consistent run, which gives the work function, has a Gaussian smearing of 0.06 eV, and k-points that span 60 Å or more. In its fixed potential we took the bands and their slopes at 24 k-points in r²SCAN, on a mesh that is 3 times as fine near the Fermi level. Our own script then continued each level linearly across its cell of that mesh, found the chemical potential at 300 K, and averaged the number of open channels over the electrons' energies. The bulk's values are calculated likewise, along the same direction. The nominal diameter and cross-section are those of a cylinder that holds the conductor's atoms at the bulk's mean volume for an atom. The excess energy is at 0 K, over as much of the bulk crystal as its atoms make. 1 fΩ m² is 10⁻¹⁵ Ω m², and one quantum is 77.5 µS.", "structure_found_by": "Of the round cuts of about this diameter through the crystal, we took the one that breaks the fewest bonds for its girth and keeps near the formula, by a count of bonds and not by DFT. It keeps r²SCAN's bulk lattice along its axis, in the shortest repeat. PBEsol relaxed all its atoms, both as cut and from a shaken start with no symmetry. The shaken one ended no lower, to within 7 meV, so r²SCAN then relaxed the other. Longer repeats and other packings weren't searched, so it needn't be the lowest form, and a real wire might reconstruct or break up. r²SCAN's relaxation has 0.1 eV of smearing, and k-points that span 40 Å or more. With those it also tried a start with parallel moments and one with mixed signs. No moment of 0.1 μB stayed that lowers the cell by 3 meV. r²SCAN's final run at that structure had no spin and a conductance along [110] of 1.48 per fΩ m². Another start ended 19 meV lower, with a largest moment of 0.01 μB and a conductance along [110] of 1.28 per fΩ m². On k-points that span 150 Å, a new start gained 11.1 meV at best. We then relaxed it once more, from that other start, with those k-points and the final run's smearing, and with each stage taking the last one's density. It then lay 14 meV below the first of those two states. The results are all at this last structure, where the other methods have no spin, unless a start from r²SCAN's moments, scaled up, ended over 3 meV lower, and a gain of under 30 meV held on denser k-points. Another magnetic order may be lower still.", "tests": "Our sums gave free electrons' exact conductance within 1% in one, two and three dimensions, but they can miscount at a node or a small gap, usually upwards, unless the mesh there is very fine. Several metals' bulk conductances are within about 1% of those that a second code, our DFT code, gave by another method, and CoSi's and CuAl2's within 3%. A finer mesh moved most tested bulks' by at most about 1%. In six wires, of Cu, Ru, Mo, NiAl, CoSi and NbAs, a cutoff of 600 eV, 5 Å more vacuum or denser k-points in the self-consistent run moved r²SCAN's conductance by at most 1.3%, its excess energy by 0.2% and its work function by 0.09 eV (2%). Two other settings matter more. ", "lab_check": "The conductance hasn't been checked against measurements. The work functions missed our check, on 24 clean faces of ten elements, in films of 1.5 nm or more, against Derry, Kern and Worth's recommended values (as arXiv:1902.07811 quotes them). On average r²SCAN's were 0.28 eV (5.9%) off, PBEsol's 0.20 eV (4.2%) and RPBE's 0.41 eV (8.7%), mostly too low, where our mark was 5%. Their changes between faces were 38 to 43% off, against a mark of 35%, though about 89% had the right sign.", "doubts": ["Some of these results are doubtful; see the notes after them."], "results": {"r²SCAN": {"ballistic_conductance_along": {"[110]": {"in_quanta_of_2e2_over_h": 4.88, "per_area_of_the_cross_section_per_fOhm_m2": 1.24, "the_bulk's_per_fOhm_m2": 0.875, "over_the_bulk's": 1.42, "quanta_with_the_chemical_potential_shifted_by_eV": {"-0.2": 3.71, "-0.1": 4.49, "+0.1": 5.36, "+0.2": 5.67}, "percent_in_the_up_spin": 61, "conductivity_over_the_bulk's_if_all_states_had_one_lifetime": 1.29}}, "density_of_states_at_the_chemical_potential_per_eV_and_atom_of_the_conductor": 0.375, "the_bulk's_density_of_states": 0.309, "work_function_eV": 4.25, "excess_energy_eV_per_atom": 0.927, "excess_energy_per_nominal_surface_J_m2": 1.61, "moments_in_the_atoms'_spheres_muB": {"least": 0.0, "most": 0.02, "sum": 0.18}}, "PBEsol": {"lengths_scaled_by": 1.0025, "ballistic_conductance_along": {"[110]": {"in_quanta_of_2e2_over_h": 5.43, "per_area_of_the_cross_section_per_fOhm_m2": 1.37, "the_bulk's_per_fOhm_m2": 0.897, "over_the_bulk's": 1.53, "quanta_with_the_chemical_potential_shifted_by_eV": {"-0.2": 3.27, "-0.1": 4.04, "+0.1": 5.97, "+0.2": 5.98}, "conductivity_over_the_bulk's_if_all_states_had_one_lifetime": 1.22}}, "density_of_states_at_the_chemical_potential_per_eV_and_atom_of_the_conductor": 0.645, "the_bulk's_density_of_states": 0.327, "work_function_eV": 4.25, "excess_energy_eV_per_atom": 0.968, "excess_energy_per_nominal_surface_J_m2": 1.67}, "RPBE": {"lengths_scaled_by": 1.0202, "ballistic_conductance_along": {"[110]": {"in_quanta_of_2e2_over_h": 5.13, "per_area_of_the_cross_section_per_fOhm_m2": 1.25, "the_bulk's_per_fOhm_m2": 0.882, "over_the_bulk's": 1.42, "quanta_with_the_chemical_potential_shifted_by_eV": {"-0.2": 3.17, "-0.1": 3.96, "+0.1": 5.96, "+0.2": 5.95}, "conductivity_over_the_bulk's_if_all_states_had_one_lifetime": 1.13}}, "density_of_states_at_the_chemical_potential_per_eV_and_atom_of_the_conductor": 0.646, "the_bulk's_density_of_states": 0.335, "work_function_eV": 4.1, "excess_energy_eV_per_atom": 0.764, "excess_energy_per_nominal_surface_J_m2": 1.28}}, "agreement_on_the_conductance_per_area": {"[110]": {"range_across_methods_as_percent_of_their_mean": 10, "it_is": "above the bulk's in every method"}}, "inside_the_wire": {"about": "In r²SCAN. The shares of the conductance along [110] weigh each state by its projections on the atoms' spheres, which favour d orbitals.", "a_bond_joins_atoms_of_the_ideal_cut_within_A": 3.06, "percent_of_the_bulk's_bonds_lost": 36, "mean_change_in_a_bond's_length_percent": -2.0, "widest_distance_across_between_nuclei_A": 4.7, "percent_of_atoms_that_lost_a_bond": 89, "percent_of_the_conductance_on_those": 84}, "structure_in_r²SCAN": {"repeat_A": [[8.4783, 0.0, 0.0]], "currents'_directions": {"[110]": [1.0, 0.0, 0.0]}, "atoms_A": [["Cu", 0.0, 3.974, 6.884], ["Cu", 4.239, 3.976, 6.886], ["Al", 2.119, 2.744, 7.509], ["Al", 6.359, 2.744, 6.261], ["Cu", 4.239, 1.629, 6.886], ["Cu", 0.0, 1.63, 6.886], ["Al", 2.12, 5.206, 6.261], ["Al", 6.358, 5.206, 7.509], ["Al", 5.084, 2.926, 8.99], ["Al", 7.634, 2.926, 8.989], ["Al", 3.395, 2.926, 4.781], ["Al", 0.845, 2.926, 4.78], ["Al", 0.844, 5.024, 8.989], ["Al", 7.634, 5.024, 4.78], ["Al", 3.395, 5.024, 8.989], ["Al", 5.083, 5.024, 4.781], ["Cu", 4.239, 6.32, 6.884], ["Cu", 0.0, 6.321, 6.884]]}, "notes_on_the_results": {"doubts": ["It has moments in r²SCAN, unlike the bulk in these runs. r²SCAN tends to overestimate a metal's moments, so they may be too large or spurious.", "Only r²SCAN's values are of a state with spin, as the other methods' final runs have none, which is part of their spread.", "In r²SCAN two starts ended in different states of the spins, and this is the lowest that we found."]}, "run_times": ["r²SCAN relaxation of a bulk crystal, in VASP, 2 runs (6 atoms): 89 to 274 s each on 16 vCPUs (AMD EPYC).", "r²SCAN bands of a bulk crystal, in VASP (6 atoms): 454 s on 32 vCPUs (AMD EPYC).", "PBEsol relaxation of a bulk crystal, in VASP, 2 runs (6 atoms): 40 to 126 s each on 16 vCPUs (AMD EPYC).", "PBEsol bands of a bulk crystal, in VASP (6 atoms): 163 s on 32 vCPUs (AMD EPYC).", "RPBE relaxation of a bulk crystal, in VASP, 2 runs (6 atoms): 39 to 134 s each on 16 vCPUs (AMD EPYC).", "RPBE bands of a bulk crystal, in VASP (6 atoms): 176 s on 32 vCPUs (Intel Xeon).", "PBEsol relaxation of a wire, in VASP, 2 runs (18 atoms): 69 to 131 s each on 32 vCPUs (AMD EPYC).", "r²SCAN relaxation of a wire, in VASP (18 atoms): 193 s on 32 vCPUs (Intel Xeon).", "r²SCAN single point of a wire, in VASP, 8 runs (18 atoms): 93 to 1,176 s each on 32 vCPUs (AMD EPYC, Intel Xeon).", "r²SCAN bands of a wire, in VASP, 2 runs (18 atoms): 502 to 1,169 s each on 32 vCPUs (AMD EPYC, Intel Xeon).", "r²SCAN single point of a bulk crystal, in VASP (6 atoms): 346 s on 16 vCPUs (AMD EPYC).", "PBEsol bands of a wire, in VASP, 2 runs (18 atoms): 307 to 324 s each on 32 vCPUs (AMD EPYC, Intel Xeon).", "PBEsol single point of a bulk crystal, in VASP (6 atoms): 216 s on 16 vCPUs (AMD EPYC).", "RPBE bands of a wire, in VASP, 2 runs (18 atoms): 296 to 373 s each on 32 vCPUs (AMD EPYC, Intel Xeon).", "RPBE single point of a bulk crystal, in VASP (6 atoms): 80 s on 16 vCPUs (AMD EPYC).", "r²SCAN relaxation and then bands of a wire, in VASP (18 atoms): 1,893 s on 32 vCPUs (AMD EPYC).", "PBEsol single point of a wire, in VASP (18 atoms): 86 s on 32 vCPUs (Intel Xeon).", "RPBE single point of a wire, in VASP (18 atoms): 158 s on 32 vCPUs (AMD EPYC)."]}